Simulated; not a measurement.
{"step": "Ti(N(CH3)2)2* → Ti(CH3NCH2)(N(CH3)2)* + H*", "face": "γ-TiAl(110)", "about": "Part of a network of reactions for the thermal atomic layer deposition of TiAl on itself. The slab was cut from the crystal at rev-vdW-DF2's lattice (a = 2.808, c = 4.064 Å), and is 8.4 Å thick, with its lowest 57% of atoms held and Al outermost. Its indices are those of the usual four-atom cell, whose a is √2 times that one. In rev-vdW-DF2 it had the lowest surface energy, by only 1 to 3%, of 8 endings of 5 low-index faces that aren't polar, each in its smallest cell, at chemical potentials midway between those of the film's equilibria with its two neighbouring solids. In rev-vdW-DF2's tests of this slab with Cl, CO and an adatom, a finer k-mesh than the energies' moved an energy of adsorption by up to 0.02 eV (1.3%), a wider cell (where the site was the same) by 0.02 eV (1.4%), and more held layers by 0.09 eV (6.0%), where the percentages are of those energies' mean size. The film is taken to be this form of the crystal, though it may grow in another, or be amorphous. The clean slab has no moment in rev-vdW-DF2, but r²SCAN+rVV10 has a magnetic state that is 5 meV an atom lower, which isn't used.", "method": "Plane-wave PAW DFT in our DFT code. rev-vdW-DF2 made the structures and vibrations, from starts that learned potentials proposed, and r²SCAN+rVV10, optB88-vdW and RPBE are single points on those structures. optB88-vdW is close kin to rev-vdW-DF2, so their agreement shows little, and RPBE has no dispersion, so it binds large fragments too weakly. A star marks what is adsorbed. Each fragment is alone in its cell on a clean face, where a film that grows is crowded and rough. Energies are electronic, with no zero-point energy unless they say so. The slab is Al48Ti36, with its lowest 48 atoms held, in a cell of 1.37 nm² by 25 Å, with a dipole correction. Its k-mesh is 2×2 shifted for structures and 3×3 for energies, which are extrapolated from a Gaussian smearing of 0.2 eV. Each energy had a search for lower electronic states. rev-vdW-DF2's also tested for a magnet, and the other methods have spin only where it found one. Wavenumbers are with the slab held still, so by the reduced mass the stretch of a bond to one of its atoms is too low, by up to about half where that atom is much the lighter. Reactants and products are each at their lowest found, and apart, from runs that aren't among those timed here. Atoms count as bonded within 1.22 times the sum of their covalent radii plus 0.1 Å, and hollows of different stacking aren't told apart.", "search": "The learned potential PET-MAD began 18 scans and 40 guesses with the bonds half made, and refined the lowest, which it also tried at 24 other places. Another learned potential climbed from 32 copies of the lowest tops. DFT tried 2 of the lowest paths, and a lower one may exist. Moves between sites and conformers are taken to be faster than the step. One calculator jumped between all these structures, which is the likely cause of any warning on its trajectory's energy.", "known_errors": ["Against 15 barriers of small molecules on Ru, Rh, Ir and NiAl, derived from measurements (three are those of functionals that match molecular beams, one of them RPBE), the mean absolute error was 0.41 eV (46% of the mean size) in rev-vdW-DF2, 0.50 (55%) in r²SCAN+rVV10, 0.35 (39%) in optB88-vdW and 0.16 (18%) in RPBE. On average rev-vdW-DF2 put the 7 from the gas 0.56 eV (77%) too low, the 5 splittings on the surface 0.29 eV (31%) too low and the 3 recombinations 0.28 eV (22%) too high. In rev-vdW-DF2, 29 differences between them of over 0.2 eV (0.87 on average) were 58% off, and 86% had the right sign. So rev-vdW-DF2 missed our pass mark (0.2 eV and 25%, with differences under 50% off and 85% right in sign). RPBE met it. Trends between faces are barely tested. No measured case had a halogen, a precursor or a large ligand, or was on Mo or a silicide.", "In all 26 whole reactions that were checked against tabulated enthalpies (of metal halides, carbonyls and RuO₄), all four methods put the way from the gaseous precursor to the film too far uphill, by a mean 1.6 to 1.9 eV a molecule (47% to 57% of the mean size). Their spread doesn't show this error, and how it's shared among the steps is unknown.", "A random 162 steps were searched again on PET-MAD alone, about three times as hard and from another seed. In rev-vdW-DF2 its top was over 0.1 eV lower (about 14% of a typical barrier) in 24, and that much higher in 11. Only 10 of the lower ones were converged saddles that lead to the products, and those were at most 0.5 eV lower.", "As a test of the program alone, VASP made r²SCAN+rVV10 single points on the same structures for 1099 steps of smaller fragments without spin. Its barriers differed from our DFT code's by a mean 0.004 eV (0.6% of their mean size), and by at most 0.03."], "outcome": "The top is a saddle that was converged on DFT's forces, with a negative curvature along its mode. DFT relaxations from its two sides gave the structures before and after it. Those could stop at 0.05 eV/Å, so either may be a shelf and no true minimum.", "top_above_the_reactants_eV": {"rev-vdW-DF2": 0.52, "r²SCAN+rVV10": 0.56, "optB88-vdW": 0.55, "RPBE": 0.59, "range": "0.07 eV, 13% of their mean size (0.04 eV without RPBE)"}, "reaction_energy_eV": {"rev-vdW-DF2": -0.28, "r²SCAN+rVV10": -0.32, "optB88-vdW": -0.26, "RPBE": -0.14, "range": "0.18 eV, 72% of their mean size (0.06 eV without RPBE)", "signs": "agree"}, "rates": {"about": "By transition-state theory, at kT/h over the highest in free energy of the top and the two sides, with no tunnelling, diffusion or count of equivalent paths. Where two fragments meet, a constant is per site, and is to be multiplied by both coverages. The adsorbate's atoms vibrate harmonically on a rigid slab, with imaginary modes and those under 50 cm⁻¹ raised to that, which understates the entropy of what is loosely bound.", "°C": [200, 300, 400], "forward": {"rev-vdW-DF2_zero_point_change_to_the_top_eV": -0.12, "rev-vdW-DF2_prefactor_over_the_top_at_300_°C_per_s": "4.3e+12", "log10_rate_constant_per_s": {"rev-vdW-DF2": [8.4, 9.1, 9.7], "r²SCAN+rVV10": [7.9, 8.8, 9.4], "optB88-vdW": [8.1, 8.9, 9.5], "RPBE": [7.6, 8.5, 9.2], "range": [0.8, 0.6, 0.5], "range_without_RPBE": [0.5, 0.3, 0.3]}}, "backward": {"rev-vdW-DF2_zero_point_change_to_the_top_eV": 0.0, "rev-vdW-DF2_prefactor_over_the_top_at_300_°C_per_s": "1.7e+13", "log10_rate_constant_per_s": {"rev-vdW-DF2": [4.6, 6.2, 7.3], "r²SCAN+rVV10": [3.8, 5.5, 6.7], "optB88-vdW": [4.6, 6.2, 7.3], "RPBE": [5.5, 6.9, 7.9], "range": [1.7, 1.4, 1.2], "range_without_RPBE": [0.8, 0.7, 0.6]}}}, "in_rev-vdW-DF2": {"apart": {"Ti(N(CH3)2)2*": "Ti to 4 Al and 1 Ti; N to 1 Al (×2)", "Ti(CH3NCH2)(N(CH3)2)*": "Ti to 4 Al and 1 Ti; C to 1 Al; N to 1 Al (×2)", "H*": "H to 1 Al and 2 Ti"}, "along_the_path": {"before": {"eV_against_the_top_on_the_structures_mesh": -0.5, "parting_C16–H18_Å": 1.13, "bonded": "Ti to 4 Al and 1 Ti; N to 1 Al (×2)"}, "top": {"eV_against_the_top_on_the_structures_mesh": 0.0, "parting_C16–H18_Å": 1.59, "bonded": "Ti to 4 Al and 1 Ti; N to 1 Al (×2)"}, "after": {"eV_against_the_top_on_the_structures_mesh": -0.37, "parting_C16–H18_Å": 2.43, "bonded": "Ti to 4 Al and 1 Ti; N to 1 Al (×2); H to 1 Al"}}, "at_the_top": {"bonds_to_the_slab_Å": {"Ti1–Ti(s)": [2.66], "Ti1–Al(s)": [2.67, 2.75, 2.83, 2.96], "N6–Al(s)": [2.02], "N15–Al(s)": [1.98]}, "own_bonds_Å": {"Ti1–N6": 2.1, "C2–N6": 1.47, "N6–C7": 1.47, "Ti1–N15": 2.11, "C11–N15": 1.47, "Ti1–C16": 2.24, "N15–C16": 1.42, "Ti1–H18": 1.78}, "bader_charge_e": -0.9, "bader_charges_e": {"Ti1": 1.1, "C2": 0.31, "N6": -1.35, "C7": 0.28, "C11": 0.32, "N15": -1.38, "C16": 0.16}, "work_function_eV": {"clean": 4.29, "with_it": 3.53}, "d_band_centre_of_the_bonded_atoms_when_clean_eV": 1.13, "largest_move_of_a_slab_atom_Å": 0.2, "wavenumbers_cm-1": "956i 75 85 85 101 106 152 181 192 196 205 214 218 231 276 291 361 413 423 481 494 581 886 900 916 1025 1048 1065 1077 1098 1100 1119 1192 1203 1205 1382 1388 1408 1412 1414 1422 1428 1435 1446 1451 1621 2858 2880 2882 2908 2925 2933 2936 2955 2984 3000 3006", "structure_Å": "Ti1 0.00 0.00 1.31; C2 -2.57 0.83 2.95; H3 -3.14 0.05 2.43; H4 -2.20 0.42 3.90; H5 -3.25 1.67 3.18; N6 -1.46 1.29 2.10; C7 -0.74 2.39 2.77; H8 -0.43 2.10 3.79; H9 0.15 2.69 2.19; H10 -1.38 3.29 2.86; C11 2.52 -0.44 3.08; H12 1.94 0.14 3.82; H13 3.10 -1.20 3.62; H14 3.23 0.25 2.58; N15 1.66 -1.06 2.07; C16 0.54 -1.79 2.54; H17 0.47 -2.84 2.20; H18 -0.82 -1.51 1.77; H19 0.31 -1.66 3.61; Ti(s) 0.12 0.08 -1.34; Al(s) 2.18 1.48 -0.02; Al(s) -1.98 1.53 0.16; Al(s) 2.24 -1.32 0.19; Al(s) -1.94 -1.36 0.08"}}, "doubts": ["Some of these results are doubtful; see the notes after them."], "notes_on_the_results": {"doubts": ["Ti(N(CH3)2)2* has a moment, but r²SCAN+rVV10 would make the whole slab a magnet. So that method ran without spin, and its energy includes rev-vdW-DF2's change with spin, of -0.01 eV.", "Ti(N(CH3)2)2* has a moment in RPBE that differs from rev-vdW-DF2's by over 2 μB, so that energy may include the slab's own magnetism."]}, "run_times": ["a search for a fragment's poses with the learned potential PET-MAD (103 atoms): 836 s on 16 vCPUs (AMD EPYC).", "a search for a step's saddles with the learned potential PET-MAD (103 atoms): 1,615 s on 16 vCPUs (AMD EPYC).", "rev-vdW-DF2 search for a saddle and its ends in our DFT code, with the learned potential PET-MAD choosing the steps (103 atoms): 946 s on 16 vCPUs (Intel Xeon).", "rev-vdW-DF2 relaxation of a slab in our DFT code (84 atoms): 24 s on 16 vCPUs (AMD EPYC).", "rev-vdW-DF2 single point on a slab in our DFT code, with a search for lower electronic states, 3 runs (84 to 103 atoms): 22 to 285 s each on 16 vCPUs (AMD EPYC).", "r²SCAN+rVV10 single point on a slab in our DFT code, with a search for lower electronic states, 2 runs (84 to 103 atoms): 85 to 490 s each on 16 vCPUs (AMD EPYC, Intel Xeon).", "optB88-vdW single point on a slab in our DFT code, with a search for lower electronic states, 2 runs (84 to 103 atoms): 35 to 57 s each on 16 vCPUs (AMD EPYC).", "RPBE single point on a slab in our DFT code, with a search for lower electronic states, 2 runs (84 to 103 atoms): 26 to 37 s each on 16 vCPUs (AMD EPYC).", "searches for saddles and their ends with a learned potential, and not DFT (103 atoms): 19 s on one shared H100.", "rev-vdW-DF2 force constants of an adsorbate by finite differences in our DFT code, 4 runs (103 atoms): 452 to 1,736 s each on 16 vCPUs (AMD EPYC, Intel Xeon)."]}